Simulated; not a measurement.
{"series": "Capture at the levels of In_Ga–Li_Ga in wurtzite GaN", "what_changes": "the charge", "about": "These values are gathered from the members' own records, and the series may have further members that aren't given here. A pair of members is compared in the methods that have both. The methods disagree on it if two put it in opposite orders, each by more than any stated margin, and it's otherwise too close to tell if one is within that margin. Signs are counted likewise. A percentage is null where the mean size is within the margin. Agreement between methods doesn't show that they're right.", "quantities": [{"quantity": "the level above the valence band, in eV", "methods_and_checks": ["DFT, in supercells of 120 to 224 sites, with the screened hybrid HSE06, r²SCAN with 1/ε∞ of exact exchange (DD-r²SCAN), the middle-range hybrid HISS and plain r²SCAN. Each has its own band edges and its own curves, along the line between the two charges' minima. A small v is a vacancy. HSE06's levels passed their lab check, missing 55 measured ones, mostly in Si, Ge and GaN, by 0.13 eV on average (10% of the gap), while HISS's and r²SCAN's failed it. HSE06's differences within a host missed by 0.14 eV, nearly their own mean size, its only three in oxides were about 0.4 eV too shallow, and no gate oxide or silicon nitride was checked."], "members": [{"member": "(+1/0)", "note": "Its own record has further notes. It's outside the gap in r²SCAN. The search for starts, in HSE06 or r²SCAN, met a state well under its own lowest In_Ga–Li_Ga(+1), at this charge or another, in which the host had rearranged further or another defect had formed. That state wasn't taken as a start.", "HSE06": 0.07, "DD-r²SCAN": 0.34, "HISS": 0.44, "r²SCAN": -0.12}, {"member": "(0/-1)", "note": "Its own record has further notes.", "DD-r²SCAN": 0.88}, {"member": "(-1/-2)", "note": "Its own record has further notes.", "HSE06": 1.19, "DD-r²SCAN": 1.47, "HISS": 1.6, "r²SCAN": 0.75}]}, {"quantity": "the mean of the two charges' relaxation energies, in eV", "methods_and_checks": ["DFT, in supercells of 120 to 224 sites, with the screened hybrid HSE06, r²SCAN with 1/ε∞ of exact exchange (DD-r²SCAN), the middle-range hybrid HISS and plain r²SCAN. Each has its own band edges and its own curves, along the line between the two charges' minima. A small v is a vacancy. These missed their lab check: 20 in HSE06, mostly in GaN, were too large by 0.17 eV on average (53% of their mean), as an offset and not a factor, though changes within a host were good to 28%."], "members": [{"member": "(+1/0)", "note": "Its own record has further notes. HSE06's, DD-r²SCAN's and HISS's rest on an extended curve.", "HSE06": 0.54, "DD-r²SCAN": 0.65, "HISS": 0.81, "r²SCAN": 0.17}, {"member": "(0/-1)", "note": "Its own record has further notes. HSE06's, DD-r²SCAN's and r²SCAN's rest on an extended curve.", "HSE06": 0.57, "DD-r²SCAN": 0.66, "HISS": 0.82, "r²SCAN": 0.24}, {"member": "(-1/-2)", "note": "Its own record has further notes.", "HSE06": 0.65, "HISS": 0.85, "r²SCAN": 0.39}]}, {"quantity": "the classical barrier to capturing an electron, in eV, where the level is in the gap and the curves give one under 2.5", "methods_and_checks": ["DFT, in supercells of 120 to 224 sites, with the screened hybrid HSE06, r²SCAN with 1/ε∞ of exact exchange (DD-r²SCAN), the middle-range hybrid HISS and plain r²SCAN. Each has its own band edges and its own curves, along the line between the two charges' minima. A small v is a vacancy. These missed their lab check: half of 16 in HSE06 were 0.12 to 2.3 eV where the measured activation energy is under 0.09, so a high one doesn't show that the real capture is slow."], "members": [{"member": "(+1/0)", "note": "Its own record has further notes. HSE06's is over 2.5. HISS's rests on an extended curve."}, {"member": "(0/-1)", "note": "Its own record has further notes. HSE06's is 1.3 to 2.1, by where the extension begins. DD-r²SCAN's and HISS's rest on an extended curve. In HSE06 the range of the electron's barrier includes an extension from a point at which two orbitals seem to mix, which tends to be too high."}, {"member": "(-1/-2)", "note": "Its own record has further notes."}]}, {"quantity": "the classical barrier to capturing a hole, in eV, where the level is in the gap and the curves give one under 2.5", "methods_and_checks": ["DFT, in supercells of 120 to 224 sites, with the screened hybrid HSE06, r²SCAN with 1/ε∞ of exact exchange (DD-r²SCAN), the middle-range hybrid HISS and plain r²SCAN. Each has its own band edges and its own curves, along the line between the two charges' minima. A small v is a vacancy. These missed their lab check: half of 16 in HSE06 were 0.12 to 2.3 eV where the measured activation energy is under 0.09, so a high one doesn't show that the real capture is slow."], "members": [{"member": "(+1/0)", "note": "Its own record has further notes. HSE06's, DD-r²SCAN's and HISS's rest on an extended curve.", "DD-r²SCAN": 0.03, "HISS": 0.04}, {"member": "(0/-1)", "note": "Its own record has further notes. HSE06's, DD-r²SCAN's, HISS's and r²SCAN's rest on an extended curve.", "HSE06": 0.01, "DD-r²SCAN": 0.06, "HISS": 0.03, "r²SCAN": 0.01}, {"member": "(-1/-2)", "note": "Its own record has further notes. HSE06's is 0.1 to 0.4, by where the extension begins. HISS's and r²SCAN's rest on an extended curve. In HSE06 the range of the hole's barrier includes an extension from a point at which two orbitals seem to mix, which tends to be too high."}]}]}